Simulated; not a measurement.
{"formula": "La2Ga", "space_group": "Immm", "property": "plasma frequency and Fermi velocity", "method": {"name": "r²SCAN", "program": "The DFT code and BoltzTraP2 26.3.1", "known_error": "In our tests on 28 metals, its plasma frequencies missed the measured ones by 13% in the median and were mostly too high, most of all in the magnets Fe and FeSn, at 1.7 and 2.6 times the measured."}, "notes": ["BoltzTraP2 interpolated the bands from 853 irreducible k-points. The sums over the Fermi surface are at 300 K, without spin–orbit coupling, averaged over magnetic domains. The plasma frequency is Drude's, unscreened. All electrons are taken to have one mean free path λ, which isn't calculated. Correlations that make electrons heavier are left out.", "These are the figures of the magnetic order that is given, and can change much with that order."], "caution": "The crystal's structure or ground state is in some doubt; see the notes after the results.", "structure": {"cell": {"a": 3.776, "b": 4.281, "c": 10.974}, "sites": [["La", "4i", 0, 0, 0.3559], ["Ga", "2a", 0, 0, 0]], "relaxed_in": "r²SCAN", "starting_structure": "a calculated one from the Alexandria database"}, "values": {"plasma_frequency_eV": 3.35, "rms_fermi_velocity_1e5_m_per_s": 3.97, "resistivity_times_mean_free_path_1e-16_ohm_m2": 19.4, "lowest_plasma_frequency_eV": 2.26, "highest_plasma_frequency_eV": 4.48, "resistivity_times_mean_free_path_along_best_axis_1e-16_ohm_m2": 11.7, "resistivity_times_mean_free_path_along_worst_axis_1e-16_ohm_m2": 37.3}, "ground_state": {"method": "r²SCAN", "program": "dft", "energy_above_hull_meV_per_atom": 64, "magnetic_order": "antiferromagnetic"}, "notes_on_the_results": {"notes": ["The plasma frequency is 4.48 eV along a, 2.92 along b and 2.26 along c, with a root mean square of 3.35. On their own k-mesh, these sums have 0.81 states per eV and atom at the Fermi level.", "The resistivity times λ is 11.7 × 10⁻¹⁶ Ω m² along a, 23.4 along b and 37.3 along c, with a harmonic mean of 19.4.", "The remaining notes are on the crystal's structure and ground state.", "Another structure of this formula, one built by analogy with a form of Pr₂Ga, in space group Pnma, lies 59 meV per atom below the crystal.", "Each spin is spread over several atoms or lies between them. The spin density's absolute value adds up to 1.06 μB per formula unit, and the moments within atomic spheres, without their signs, to 0.22. The state that counts as parallel spins has a net moment of 1.24 μB per formula unit. DFT often gives a metal weak moments that the real one lacks, so this one's may not be real."]}, "run_times": {"this_property": ["r²SCAN single point with band energies, 4 runs (6 atoms, 1,568 k-points, spin-polarised): from 2.5 min (bands at 128 k-points) to 6.7 min (bands at 320 k-points) on 4 vCPUs (Intel Xeon), summing to 16 min.", "r²SCAN single point with band energies (6 atoms, 1,568 k-points, bands at 853 k-points, spin-polarised): 5.5 min on 16 vCPUs (Intel Xeon).", "BoltzTraP2, band interpolation and Boltzmann transport, 3 runs (6 atoms, 12 bands): from 6 s (128 irreducible k-points) to 8 s (853 irreducible k-points) on 4 vCPUs (AMD EPYC), summing to 22 s.", "Together these used 2.6 vCPU-hours."]}}